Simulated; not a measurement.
{"formula": "In2SbAs", "space_group": "P-4m2", "property": "vacancy", "of": {"defect": "In vacancy", "charge": 0}, "method": {"name": "r²SCAN+rVV10 supercell, relaxed in a fixed cell", "program": "dft", "known_error": "In 25 pure metals the vacancy's energy was 0.3 eV from the measured one on average and up to 1.1 eV off; no alloy or metallic compound was checked, and of magnetic compounds only two oxides, whose O vacancies were 0.3 and 0.9 eV too high."}, "notes": ["It is in a supercell of 48 atoms that repeats every 11.8 Å.", "Its cell was run without spin, so no moment was looked for. The defect shifts the Fermi level of so small a cell, so the energy can lie 0.5 eV above a lone defect's.", "In the compound the chemical potential of In is at most its element's, and wherever it is lower, the vacancy costs less by as much.", "The values leave out spin–orbit coupling."], "caution": "The crystal's structure or ground state is in some doubt; see the notes after the results.", "structure": {"cell": {"a": 4.456, "c": 6.309}, "sites": [["In", "2g", 0, 0.5, 0.2669], ["Sb", "1a", 0, 0, 0], ["As", "1c", 0.5, 0.5, 0.5]], "relaxed_in": "r²SCAN+rVV10", "starting_structure": "an ordered model of a disordered alloy, made by putting other elements into a structure from the Materials Project or the Crystallography Open Database and relaxing it with the learned potential PET-OMat"}, "values": {"formation_energy_with_its_atom_put_in_its_element_eV": 2.9, "the_same_with_no_atom_moved_eV": 3.62, "element_as": "fcc In (space group Fm-3m)", "change_of_net_moment_muB": null}, "ground_state": {"method": "r²SCAN+rVV10", "program": "dft", "energy_above_hull_meV_per_atom": 23, "magnetic_order": "none"}, "notes_on_the_results": {"notes": ["Relaxing moves the nearest atoms: 2 As by 0.23 Å inwards on average; 2 Sb by 0.55 Å inwards on average. The only distance that shortens by 0.4 Å or more, to under 3.6 Å, is Sb–Sb, from 4.46 to 3.37 Å.", "A learned potential (PET-OMat) gave DFT its first guess, and found no other low minimum by pushing the atoms around this vacancy. From the undistorted crystal, DFT reached the same energy.", "The remaining notes are on the crystal's structure and ground state.", "Another structure of this formula, one from Alexandria in space group I-42d, lies 13 meV per atom below the crystal.", "The ground state's bands, in r²SCAN+rVV10, touch or overlap only slightly, and that functional can close a real gap."]}, "run_times": {"this_property": ["The learned potential PET-OMat, relaxations of a supercell with a vacancy (47 atoms, 1 defect position): 37 s on 16 vCPUs (AMD EPYC).", "r²SCAN+rVV10 relaxation in a fixed cell, 3 runs (12 k-points): from 54 s (47 atoms, 5 steps) to 85 s (47 atoms, 7 steps) on 16 vCPUs (AMD EPYC), summing to 3.2 min.", "r²SCAN+rVV10 single point, 3 runs: from 15 s (4 atoms, 1,344 k-points) to 4.2 min (47 atoms, 112 k-points) on 16 vCPUs (AMD EPYC), summing to 5.0 min.", "r²SCAN+rVV10 single point (4 atoms, 144 k-points): 9 s on 4 vCPUs (Intel Xeon 6975P-C).", "Together these used 2.4 vCPU-hours.", "Its runs, timed or not, include those on the perfect crystal, but not any shared ones behind its element's energy."]}}